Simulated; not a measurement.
{"formula": "CaMn3Ge2", "space_group": "P6_3/mmc", "property": "magnetocrystalline anisotropy and orbital moments", "method": {"name": "r²SCAN with spin–orbit coupling, in the projected form, by second variation, summed by tetrahedra", "program": "dft", "known_error": "On 20 ferromagnetic metals in our tests, given their measured structures and orders, it had the measured easy direction for 16 and the anisotropy constant within a factor of two for 10, but another order can reverse its sign. r²SCAN has no unique form for spins that can tilt. On 60 random magnets with small cells, in the DFT code but with smearing, older PAW data and coarser k-meshes, the spin–orbit part in its multicollinear form, which we trust less, differed from the projected form's by a median of 21%, and had the other sign for 6. In the projected form, second variation came within 10% of self-consistent runs for 56 of the 58 of those that had both."}, "notes": ["These values belong to the calculated collinear order, which may well not be the real one, and another order would have others.", "The anisotropy field is 2K/M, the magnetic hardness is √(K/μ₀M²), and the bound on the energy product is for a coercivity as large as that field.", "The anisotropy is for 0 K, and includes the dipolar energy. We haven't tested the orbital moments against measurements.", "The remaining notes are on the crystal's structure and ground state.", "r²SCAN can give a metal moments that are too large, or that the real one lacks, and can choose the wrong order.", "r²SCAN's large moments on Mn made several metals' volumes over 5% too large in our tests."], "values": {"anisotropy_constant_MJ_per_m3": 0.62, "anisotropy_energy_meV_per_magnetic_atom": 0.15, "easy_axis": "c", "direction_is_clear_of_the_k_point_error": true, "anisotropy_field_T": 4.7, "magnetic_hardness_parameter": 2.63, "bound_on_the_energy_product_kJ_per_m3": 22, "spin_magnetisation_T": 0.34, "orbital_moments_μB": {"spins along c": {"Mn1": 0.013, "Mn2": 0.016}, "spins along a": {"Mn1": 0.011, "Mn2": 0.015}}}, "structure": {"cell": {"a": 4.267, "c": 14.163}, "sites": [["Ca", "2b", 0, 0, 0.25], ["Mn", "2a", 0, 0, 0], ["Mn", "4f", "1/3", "2/3", 0.0744], ["Ge", "4f", "1/3", "2/3", 0.6145]], "relaxed_in": "r²SCAN", "starting_structure": "a calculated one from the Alexandria database"}, "ground_state": {"method": "r²SCAN", "program": "dft", "energy_above_hull_meV_per_atom": 62, "magnetic_order": "ferrimagnetic"}, "notes_on_the_results": {"notes": ["In the calculated order, spins are opposed in all of the Mn1–Mn2 pairs at 2.68 Å and in none of the Mn2–Mn2 pairs at 3.24 Å. An element's sites are numbered as they come in the structure. The real crystal's pattern can be another.", "Spin–orbit coupling is added to the collinear state by second variation. In r²SCAN the spin moments within atomic spheres are Mn1 −3.91, Mn2 3.57, Ge −0.11 μB.", "The easy axis is c. Spins at right angles to it, along a, cost 0.145 meV per magnetic atom more, so K = 0.62 MJ/m³, to within about 0.01 from the k-points and how they are summed.", "In meV per magnetic atom, the energy along a less that along c is made of +0.098 from spin–orbit coupling in second variation with smearing, −0.002 from removing the smearing and +0.048 from the dipolar fields between the atoms (without a sample's shape). Half the change in each element's spin–orbit energy is Ca +0.001, Mn +0.079, Ge +0.019. That splits what two elements cause together equally between them, and would add up to the first part if second order were exact.", "Orbital moments are means over a site's atoms, projected on orthogonalised (Löwdin) atomic orbitals, in second variation, and positive where parallel to the atom's spin.", "The dipolar part is summed over the spin density of the run without spin–orbit coupling. It leaves out each atom's field on itself, taking an atom to be all the points that lie nearest to it. With touching spheres as the atoms, it would be +0.051 meV per magnetic atom, in place of +0.048.", "In its projected form, r²SCAN sees the spin density only along the direction that is being tested, so a tilt of the spins away from that direction has no exchange field.", "The finest k-mesh has 1,944 points. The directions' energies are summed on it by tetrahedra, which have no smearing but converge more slowly with the k-mesh. The density, the spin and orbital moments and the elements' shares have a Gaussian smearing of 0.1 eV. The PAW data and the cutoff, of 528 eV, are the defaults of the DFT code."]}, "run_times": {"this_property": ["r²SCAN single point (12 atoms, 243 k-points, spin-polarised): 23 s on 4 vCPUs (Intel Xeon).", "NumPy and SciPy, dipolar sum over the spin density: 8 s on 4 vCPUs (Intel Xeon).", "r²SCAN single point with force-theorem magnetic anisotropy, continued from the converged state (12 atoms, 243 k-points, 1,944-point k-mesh for the non-self-consistent bands, spin-polarised): 3.5 min on 4 vCPUs (Intel Xeon).", "Together these used 16 vCPU-minutes."]}}